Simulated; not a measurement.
{"formula": "Mg2Ni2Ga3", "space_group": "C2/m", "property": "plasma frequency and Fermi velocity", "method": {"name": "r²SCAN", "program": "The DFT code and BoltzTraP2 26.3.1", "known_error": "In our tests on 28 metals, its plasma frequencies missed the measured ones by 13% in the median and were mostly too high, most of all in the magnets Fe and FeSn, at 1.7 and 2.6 times the measured."}, "notes": ["BoltzTraP2 interpolated the bands from 4129 irreducible k-points. The sums over the Fermi surface are at 300 K, without spin–orbit coupling. The plasma frequency is Drude's, unscreened. All electrons are taken to have one mean free path λ, which isn't calculated. Correlations that make electrons heavier are left out."], "values": {"plasma_frequency_eV": 5.29, "rms_fermi_velocity_1e5_m_per_s": 7.57, "resistivity_times_mean_free_path_1e-16_ohm_m2": 14.3, "lowest_plasma_frequency_eV": 4.03, "highest_plasma_frequency_eV": 6.48, "resistivity_times_mean_free_path_along_best_axis_1e-16_ohm_m2": 10.2, "resistivity_times_mean_free_path_along_worst_axis_1e-16_ohm_m2": 21.9}, "structure": {"cell": {"a": 9.199, "b": 3.896, "c": 6.488, "beta": 113.66}, "sites": [["Mg", "4i", 0.3474, 0, 0.2095], ["Ni", "4i", 0.374, 0, 0.8012], ["Ga", "2a", 0, 0, 0], ["Ga", "4i", 0.1377, 0, 0.4529]], "relaxed_in": "r²SCAN", "starting_structure": "a calculated one from the Open Quantum Materials Database"}, "ground_state": {"method": "r²SCAN", "program": "dft", "energy_above_hull_meV_per_atom": 0, "magnetic_order": "none"}, "notes_on_the_results": {"notes": ["The plasma frequency is 6.48 eV along b, 5.07 at 11° from the normal to the ab plane and 4.03 at 11° from a, with a root mean square of 5.29. On their own k-mesh, these sums have 0.28 states per eV and atom at the Fermi level.", "The resistivity times λ is 10.2 × 10⁻¹⁶ Ω m² along b, 14.9 at 14° from the normal to the ab plane and 21.9 at 14° from a, with a harmonic mean of 14.3."]}, "run_times": {"this_property": ["r²SCAN single point with band energies, 8 runs (7 atoms, 450 k-points): from 9 s (bands at 199 k-points) to 21 s (bands at 2,064 k-points) on 16 vCPUs (AMD EPYC), summing to 1.9 min.", "BoltzTraP2, band interpolation and Boltzmann transport, 3 runs (7 atoms, 4 bands): from 9 s (199 irreducible k-points) to 17 s (1,411 irreducible k-points) on 4 vCPUs (Intel Xeon), summing to 35 s.", "BoltzTraP2, band interpolation and Boltzmann transport (7 atoms, 4 bands, 4,129 irreducible k-points): 41 s on 32 vCPUs (AMD EPYC).", "Together these used 54 vCPU-minutes."]}}